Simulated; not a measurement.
{"formula": "Na6TlCl8", "space_group": "Fm-3m", "property": "relaxed structure and formation energy", "method": {"name": "r²SCAN+rVV10", "program": "dft"}, "notes": ["A learned potential took the relaxation's first steps, and DFT finished it. No distortion of lower symmetry was looked for, except any that an order of spins or orbitals brings, so the crystal may be unstable against one.", "The values with spin–orbit coupling rest on a further run, with no atom moved and the spins started along c. All the others leave it out.", "The hull is built from a list of measured and predicted phases of these elements, in the same method. Most of those were relaxed by a learned potential and then loosely by DFT, which in a few left the potential's cell as it was.", "Without spin–orbit coupling, which lowers free atoms of Tl, Pb, Bi and Po, the cohesive energy is too high.", "A label such as Cl1 counts that element's sites, in the structure's order.", "The formation energy is relative to bcc Na, hcp Tl and Cl₂ molecules.", "Our list of phases has no other structure of this formula, so none was compared.", "Its gap is called direct or indirect in the zone of the magnetic cell, which is twice as large as the crystal's primitive cell and folds its bands.", "r²SCAN+rVV10 can choose the wrong magnetic order, or give one to a crystal that really has none."], "caution": "Some of these results are doubtful; see the notes after them.", "structure": {"cell": {"a": 11.194}, "sites": [["Na", "24d", 0, 0.25, 0.25], ["Tl", "4a", 0, 0, 0], ["Cl", "8c", 0.25, 0.25, 0.25], ["Cl", "24e", 0.2515, 0, 0]], "relaxed_in": "r²SCAN+rVV10", "before_relaxation": {"source": "a calculated one from the Alexandria database", "space_group": "Fm-3m", "cell": {"a": 11.467}, "sites": [["Na", "24d", 0, 0.25, 0.25], ["Tl", "4a", 0, 0, 0], ["Cl", "8c", 0.25, 0.25, 0.25], ["Cl", "24e", 0.2486, 0, 0]]}}, "values": {"formation_energy_eV_per_atom": -1.883, "energy_above_hull_meV_per_atom": 45, "cohesive_energy_eV_per_atom": 3.19, "band_gap_eV": 0.13, "gap_is_direct": false, "least_direct_gap_eV": 0.44, "density_g_per_cm3": 2.96, "volume_Å3_per_atom": 23.38, "magnetic_order": "antiferromagnetic", "kind_of_order_is_decided_in_this_method": true, "net_moment_μB_per_formula_unit": 0.0, "formation_energy_with_spin_orbit_eV_per_atom": -1.875, "band_gap_with_spin_orbit_eV": 0.13, "dimensions_of_bonding": 3, "is_polar": false, "nearest_neighbours_Å": {"Na–Cl": 2.8, "Tl–Cl": 2.82}, "neighbours": {"Na": "6 Cl at 2.80 Å [NaCl₆ octahedron]", "Tl": "6 Cl at 2.82 Å [TlCl₆ octahedron]", "Cl1": "6 Na at 2.80 Å", "Cl2": "4 Na at 2.80 Å and 1 Tl at 2.82 Å"}, "shortest_distances_of_other_pairs_Å": {"Na–Na": 3.96, "Na–Tl": 3.96}, "lowest_mixture_of_other_formulas": [{"formula": "NaCl", "space_group": "Fm-3m", "share_of_atoms": 0.667, "formation_energy_eV_per_atom": -2.147, "structure_is_from": "the Materials Project"}, {"formula": "Na3TlCl6", "space_group": "P-31c", "share_of_atoms": 0.222, "formation_energy_eV_per_atom": -1.665, "structure_is_by_analogy": true}, {"formula": "Tl2Cl3", "space_group": "Pnma", "share_of_atoms": 0.111, "formation_energy_eV_per_atom": -1.147, "structure_is_from": "the Materials Project"}], "energy_above_that_mixture_meV_per_atom": 45}, "notes_on_the_results": {"notes": ["Through its 6 Cl, Na shares edges with 8 Na and 2 Tl, and corners with 6 Na (Na–Cl–Na 179 to 180°). Through its 6 Cl, Tl shares edges with 12 Na.", "The relaxed crystal is itself among the listed phases, one from Alexandria.", "Spin–orbit coupling changes the gap by at most a third, and on average narrows the direct gaps by under a third of the least one, so the bands are taken not to be inverted by it.", "In r²SCAN+rVV10, a gap as narrow as this crystal's is often half the real one, or less.", "By the formula's charges, its Tl has a partly filled s shell, so in the real crystal those ions may split into two valences, and have no moments. In our tests the lowest forms of BaBiO₃, SrBiO₃ and BiO₂ had two Bi sites and no moments."], "on_the_method": {"known_error": "On compounds with a large volume per atom in our tests, it missed measured formation enthalpies by 0.06 eV per atom and volumes by 1.7% on average. Its competing phases and elements may have used any of our builds. Put on one zero, their energies agreed within 0.13 meV per atom in nine of ten, but about one magnetic run in fifty ended in another state."}}, "run_times": {"relaxation_and_ground_state": ["The learned potential PET-MAD, first guess at the structure, which DFT may not use (15 atoms): 10 s on 4 vCPUs (AMD EPYC).", "r²SCAN+rVV10 single point, 3 runs (15 atoms): from 12 s (4×4×4 k-mesh, light settings) to 18 s (3×3×3 k-mesh, spin-polarised) on 4 vCPUs (Intel Xeon), summing to 47 s.", "r²SCAN+rVV10 single point, 5 runs (spin-polarised): from 15 s (15 atoms, 7×7×7 k-mesh) to 71 s (30 atoms, 216 k-points) on 16 vCPUs (Intel Xeon), summing to 2.6 min.", "r²SCAN+rVV10 relaxation (15 atoms, 5×5×5 k-mesh, spin-polarised, 5 steps): 12 s on 16 vCPUs (Intel Xeon).", "r²SCAN+rVV10 single point with band energies, 4 runs (30 atoms, spin-polarised): from 21 s (36 k-points, bands at 9 k-points) to 1.9 min (216 k-points, bands at 66 k-points) on 16 vCPUs, summing to 4.0 min.", "r²SCAN+rVV10+SOC single point with band energies, 2 runs (30 atoms, 36 k-points): 48 s (with a search for the band edges over many further k-points) and 59 s (bands at 9 k-points) on 16 vCPUs (Intel Xeon).", "Together these used 2.4 vCPU-hours."]}}